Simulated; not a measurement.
{"formula": "La3Ir2Cu2Ge4", "space_group": "Immm", "property": "Mössbauer parameters", "of": {"nucleus": "193Ir"}, "method": {"name": "r²SCAN", "program": "dft", "known_error": "These runs use's own PAW data, which differ from the ground state's."}, "notes": ["Spin–orbit coupling is left out, which can move the gradients at and beside Ir. In our tests it moved some heavy elements' by next to nothing, and Bi's in Bi₂Se₃ by over half."], "structure": {"cell": {"a": 4.25, "b": 4.224, "c": 24.878}, "sites": [["La", "2a", 0, 0, 0], ["La", "4j", 0.5, 0, 0.3511], ["Ir", "4i", 0, 0, 0.2493], ["Cu", "4j", 0.5, 0, 0.0967], ["Ge", "4i", 0, 0, 0.4486], ["Ge", "4j", 0.5, 0, 0.1958]], "relaxed_in": "r²SCAN", "starting_structure": "a guess, made by putting other elements into another crystal's structure, and relaxing or resizing it with learned potentials"}, "values": {"sites": {"Ir": {"isomer_shift_mm_per_s": -0.47, "quadrupole_splitting_mm_per_s": -0.86, "Vzz_1e21_V_per_m2": -5.58, "asymmetry": 0.17, "Vzz_axis": "along c"}}}, "ground_state": {"method": "r²SCAN", "program": "dft", "energy_above_hull_meV_per_atom": 0, "magnetic_order": "none"}, "notes_on_the_results": {"notes": ["The parameters are for atoms at rest. Velocities are for the γ ray of 73 keV. The splitting has the sign of eQVzz, for the ground level's tabulated quadrupole moment Q of +751 mb (Stone, IAEA, INDC(NDS)-0833, 2021).", "By Löwdin's projections in the DFT code, Ir's d orbitals hold 8.04 electrons, and dxy + dx²−y² − (dxz + dyz)/2 − dz² is −0.17, with z along the axis of Vzz. These counts move charge from anions to cations, so they compare only between sites with like neighbours, and to about 0.03 electron. A positive imbalance makes Vzz more positive, but uneven p orbitals, which aren't counted, often outweigh it.", "The isomer shift is against Ir metal, from the density at the nucleus by a straight line that is fitted to the measured shifts of 7 sites. So few sites make the known error itself unsure, and five of them are complex ions, which we calculated in salts of our own choice."]}, "run_times": {"this_property": ["r²SCAN single point with electric field gradients (11 atoms, 880 k-points): 3.5 min on 4 vCPUs (Intel Xeon).", "r²SCAN single point with electric field gradients on a coarser k-mesh as a check (11 atoms, 400 k-points): 41 s on 4 vCPUs (Intel Xeon).", "r²SCAN single point (11 atoms, 400 k-points): 67 s on 4 vCPUs (AMD EPYC).", "Together these used 21 vCPU-minutes."]}}